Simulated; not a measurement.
{"formula": "Ba5Ca", "space_group": "C2/m", "property": "magnetic ground state among collinear orders", "method": {"name": "r²SCAN", "program": "dft", "known_error": "On metals with no moment on V to Ni or in an f shell in our tests, it told rightly whether a magnet has a net moment or is an antiferromagnet in 4 of 7, gave moments to 7 of 18 that have no magnetic order, and made weak magnets' moments several times too large. Its competing phases and elements may have used any of our builds. Put on one zero, their energies agreed within 0.13 meV per atom in nine of ten, but about one magnetic run in fifty ended in another state."}, "notes": ["The moments are spins alone, and a site's is that within a sphere whose radius is about 0.4 of its atom's shortest bond.", "A label such as Ba1 counts that element's sites, in the structure's order.", "The polarisation is averaged over about 0.1 eV."], "caution": "Some of these results are doubtful; see the notes after them.", "structure": {"cell": {"a": 15.937, "b": 5.013, "c": 10.084, "beta": 109.38}, "sites": [["Ba", "2a", 0, 0, 0], ["Ba", "4i", 0.3348, 0, 0.1828], ["Ba", "4i", 0.3434, 0, 0.6541], ["Ca", "2c", 0, 0, 0.5]], "relaxed_in": "r²SCAN", "starting_structure": "a calculated one from the Alexandria database"}, "values": {"magnetic_order": "ferrimagnetic", "kind_of_order_is_decided_in_this_method": false, "net_moment_μB_per_formula_unit": 0.1, "magnetisation_T": 0.003, "site_moments_μB": {"Ba1": -0.03, "Ca": 0.06}, "spin_polarisation_at_fermi_level_percent": 26, "list_of_orders": [{"order": "parallel spins", "energy_meV_per_magnetic_atom": 0}, {"order": "no moments", "energy_meV_per_magnetic_atom": 109}]}, "ground_state": {"method": "r²SCAN", "program": "dft", "energy_above_hull_meV_per_atom": 0}, "notes_on_the_results": {"notes": ["By their coarse meshes of k-points, the list's energies can be several meV off.", "The magnetic order is undecided, since a rougher run with opposed spins, which are slight within the atomic spheres, ended near or below parallel spins and wasn't followed up. The values are for the lowest of the other states. Spins are parallel out to 5.01 Å, and opposed in all of the Ba1–Ca pairs at 5.04 Å and in all at 7.11 Å. DFT often gives a metal weak moments that the real one lacks, so this one's may not be real.", "This is the lowest state, but for one that is told of below, found from seven collinear starts. The list's distances and energies, per magnetic atom, are from rougher runs with fewer k-points, on the structure relaxed from parallel spins. With the two compared states relaxed and with the full k-points, the best other state whose large spins aren't parallel lies 88 meV per magnetic atom higher. One rougher run, whose opposed spins are slight within the atomic spheres, ended 10.6 meV per magnetic atom below parallel spins, and isn't counted among the other states. So parallel spins may lead by less or not at all. The atoms that count as magnetic here are 1/5 of the Ba and all of the Ca."]}}